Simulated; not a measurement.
{"series": "A molecule breaks one of a surface atom's bonds (the etchant: HCl; the proton's relay: H₂O; the atom's end groups: Cl₃; the atom's bonds to the solid: 1; the earlier steps: 2 × HCl; the kind of bond: one to the solid)", "what_changes": "the surface and its site", "about": "These values are gathered from the members' own records, and the series may have further members that aren't given here. A pair of members is compared in the methods that have both. The methods disagree on it if two put it in opposite orders, each by more than any stated margin, and it's otherwise too close to tell if one is within that margin. Signs are counted likewise. A percentage is null where the mean size is within the margin. Agreement between methods doesn't show that they're right.", "quantities": [{"quantity": "the barrier from the lowest earlier minimum on the surface to the saddle, in eV", "methods_and_checks": ["Plane-wave PAW DFT on slabs in VASP 6.6.1, with no zero-point terms. A learned potential proposed the structures, r²SCAN+rVV10 converged them, and any other method is a single point on those. Where 17 saddles from the same search were set against experiments, mostly for small molecules on silicon and metals, r²SCAN+rVV10's energy from the gas was off by 0.38 eV on average (70% of their mean size), and too low in 16. Against seven measured activation energies of eliminations from silanes, halodisilanes and germanes in the gas, r²SCAN+rVV10 with zero-point terms was off by 0.18 eV on average (8%), and missed our mark on the changes between like reactions (0.28 eV off, or about 100% of their mean size). On those molecules ωB97M-V (7%) and CCSD(T) (5%) met our marks. The highest step of one atom's removal didn't predict the measured activation energies of eight whole etches of Si and SiO₂, and missed our mark. Three of those, all by halogens or their atoms, had a stage for which no path to a stable product was found, and the other five were off by 0.8 eV on average (about 80%). These checks, and any counts of repeated searches, are from calculations in our DFT code, another code. The quickest 26 of 28 steps that were searched afresh in both codes had the same sort of outcome, though in one a search found only a part of the path. Their r²SCAN+rVV10 barriers and other energies differed by a mean 0.018 eV (under 2%), and by at most 0.05 eV but for two reaction energies (0.13 and 0.28 eV), whose searches probably found different products. The other 2 weren't compared. RPBE has no dispersion term, so can put a state that dispersion binds, as it does a large adsorbed molecule, far too high. The methods' agreement is therefore also counted without it. A value “on a cluster” is a hybrid's on the slab, corrected to the named method on a cluster that is cut from it, and so isn't independent of that hybrid's."], "members": [{"member": "amorphous SiO₂ with 4.1 OH per nm²; site 1; (*O)SiCl₃; bond to *O (a back bond)", "note": "Its own record lists a doubt. In its adsorbed complex a proton is shared or has passed to a base.", "r²SCAN+rVV10": 1.29, "CCSD(T) on a cluster": 1.29, "HSE06-D3(BJ)": 1.31, "rev-vdW-DF2": 1.23, "RPBE": 1.69, "ωB97M-V on a cluster": 1.23}, {"member": "α-cristobalite SiO₂(101) with 4.9 Cl per nm²; site 1; (*O)SiCl₃; bond to *O (a back bond)", "r²SCAN+rVV10": 1.56, "CCSD(T) on a cluster": 1.81, "HSE06-D3(BJ)": 1.64, "rev-vdW-DF2": 1.5, "RPBE": 2.08, "ωB97M-V on a cluster": 1.64}, {"member": "α-cristobalite SiO₂(101) with 4.9 single silanols per nm²; site 1; (*O)SiCl₃; bond to *O (a back bond)", "note": "Only a part of the step has a saddle. In its adsorbed complex a proton is shared or has passed to a base. Its path starts after some of the surface's atoms have changed their bonds, whose barrier wasn't calculated."}, {"member": "β-Si₃N₄(0001) with 6.0 Cl and 6.0 NH per nm²; site 1; (*N)SiCl₃; bond to *N (a back bond)", "note": "Its own record lists a doubt. Its layer is crowded, and the value includes that strain or its relief.", "r²SCAN+rVV10": 1.45, "CCSD(T) on a cluster": 1.81, "HSE06-D3(BJ)": 1.56, "rev-vdW-DF2": 1.38, "RPBE": 2.04, "ωB97M-V on a cluster": 1.72}], "agreement": {"margin": 0.03, "all methods but CCSD(T) on a cluster and RPBE and ωB97M-V on a cluster": {"on_each_member's_sign": {"agree": 3, "disagree": 0}, "on_each_pair's_order": {"agree": 3, "disagree": 0}}, "all methods": {"on_each_member's_sign": {"agree": 3, "disagree": 0}, "on_each_pair's_order": {"agree": 2, "disagree": 1}}, "HSE06-D3(BJ) against r²SCAN+rVV10": {"on_each_member's_sign": {"agree": 3, "disagree": 0}, "on_each_pair's_order": {"agree": 3, "disagree": 0}, "mean_difference": 0.07, "mean_absolute_difference_as_percent_of_the_mean_size": 4.9, "mean_absolute_difference_in_changes_between_members_as_percent_of_their_mean_size": 33.3}, "rev-vdW-DF2 against r²SCAN+rVV10": {"on_each_member's_sign": {"agree": 3, "disagree": 0}, "on_each_pair's_order": {"agree": 3, "disagree": 0}, "mean_difference": -0.0633, "mean_absolute_difference_as_percent_of_the_mean_size": 4.4, "mean_absolute_difference_in_changes_between_members_as_percent_of_their_mean_size": 3.7}, "CCSD(T) on a cluster against r²SCAN+rVV10": {"on_each_member's_sign": {"agree": 3, "disagree": 0}, "on_each_pair's_order": {"agree": 2, "disagree": 0, "too_close_to_tell": 1}, "mean_difference": 0.203, "mean_absolute_difference_as_percent_of_the_mean_size": 14.2, "mean_absolute_difference_in_changes_between_members_as_percent_of_their_mean_size": 133.3}, "RPBE against r²SCAN+rVV10": {"on_each_member's_sign": {"agree": 3, "disagree": 0}, "on_each_pair's_order": {"agree": 3, "disagree": 0}, "mean_difference": 0.503, "mean_absolute_difference_as_percent_of_the_mean_size": 35.1, "mean_absolute_difference_in_changes_between_members_as_percent_of_their_mean_size": 70.4}, "ωB97M-V on a cluster against r²SCAN+rVV10": {"on_each_member's_sign": {"agree": 3, "disagree": 0}, "on_each_pair's_order": {"agree": 2, "disagree": 1}, "mean_difference": 0.0967, "mean_absolute_difference_as_percent_of_the_mean_size": 9.5, "mean_absolute_difference_in_changes_between_members_as_percent_of_their_mean_size": 122.2}}}, {"quantity": "the largest rise on the whole way from the reactants to the products, any desorption included, in eV", "methods_and_checks": ["Plane-wave PAW DFT on slabs in VASP 6.6.1, with no zero-point terms. A learned potential proposed the structures, r²SCAN+rVV10 converged them, and any other method is a single point on those. Where 17 saddles from the same search were set against experiments, mostly for small molecules on silicon and metals, r²SCAN+rVV10's energy from the gas was off by 0.38 eV on average (70% of their mean size), and too low in 16. Against seven measured activation energies of eliminations from silanes, halodisilanes and germanes in the gas, r²SCAN+rVV10 with zero-point terms was off by 0.18 eV on average (8%), and missed our mark on the changes between like reactions (0.28 eV off, or about 100% of their mean size). On those molecules ωB97M-V (7%) and CCSD(T) (5%) met our marks. The highest step of one atom's removal didn't predict the measured activation energies of eight whole etches of Si and SiO₂, and missed our mark. Three of those, all by halogens or their atoms, had a stage for which no path to a stable product was found, and the other five were off by 0.8 eV on average (about 80%). These checks, and any counts of repeated searches, are from calculations in our DFT code, another code. The quickest 26 of 28 steps that were searched afresh in both codes had the same sort of outcome, though in one a search found only a part of the path. Their r²SCAN+rVV10 barriers and other energies differed by a mean 0.018 eV (under 2%), and by at most 0.05 eV but for two reaction energies (0.13 and 0.28 eV), whose searches probably found different products. The other 2 weren't compared. RPBE has no dispersion term, so can put a state that dispersion binds, as it does a large adsorbed molecule, far too high. The methods' agreement is therefore also counted without it. A value “on a cluster” is a hybrid's on the slab, corrected to the named method on a cluster that is cut from it, and so isn't independent of that hybrid's."], "members": [{"member": "amorphous SiO₂ with 4.1 OH per nm²; site 1; (*O)SiCl₃; bond to *O (a back bond)", "note": "Its own record lists a doubt. In its adsorbed complex a proton is shared or has passed to a base. It includes the relay's own desorption.", "r²SCAN+rVV10": 1.44, "CCSD(T) on a cluster": 1.29, "HSE06-D3(BJ)": 1.38, "rev-vdW-DF2": 1.29, "RPBE": 1.69, "ωB97M-V on a cluster": 1.3}, {"member": "α-cristobalite SiO₂(101) with 4.9 Cl per nm²; site 1; (*O)SiCl₃; bond to *O (a back bond)", "r²SCAN+rVV10": 1.56, "CCSD(T) on a cluster": 1.81, "HSE06-D3(BJ)": 1.64, "rev-vdW-DF2": 1.5, "RPBE": 2.26, "ωB97M-V on a cluster": 1.64}, {"member": "α-cristobalite SiO₂(101) with 4.9 single silanols per nm²; site 1; (*O)SiCl₃; bond to *O (a back bond)", "note": "Only a part of the step has a saddle. In its adsorbed complex a proton is shared or has passed to a base. Its path starts after some of the surface's atoms have changed their bonds, whose barrier wasn't calculated."}, {"member": "β-Si₃N₄(0001) with 6.0 Cl and 6.0 NH per nm²; site 1; (*N)SiCl₃; bond to *N (a back bond)", "note": "Its own record lists a doubt. Its layer is crowded, and the value includes that strain or its relief.", "r²SCAN+rVV10": 1.45, "CCSD(T) on a cluster": 1.81, "HSE06-D3(BJ)": 1.56, "rev-vdW-DF2": 1.38, "RPBE": 2.07, "ωB97M-V on a cluster": 1.72}], "agreement": {"margin": 0.03, "all methods but CCSD(T) on a cluster and RPBE and ωB97M-V on a cluster": {"on_each_member's_sign": {"agree": 3, "disagree": 0}, "on_each_pair's_order": {"agree": 2, "disagree": 0, "too_close_to_tell": 1}}, "all methods": {"on_each_member's_sign": {"agree": 3, "disagree": 0}, "on_each_pair's_order": {"agree": 1, "disagree": 1, "too_close_to_tell": 1}}, "HSE06-D3(BJ) against r²SCAN+rVV10": {"on_each_member's_sign": {"agree": 3, "disagree": 0}, "on_each_pair's_order": {"agree": 2, "disagree": 0, "too_close_to_tell": 1}, "mean_difference": 0.0433, "mean_absolute_difference_as_percent_of_the_mean_size": 5.6, "mean_absolute_difference_in_changes_between_members_as_percent_of_their_mean_size": 141.7}, "rev-vdW-DF2 against r²SCAN+rVV10": {"on_each_member's_sign": {"agree": 3, "disagree": 0}, "on_each_pair's_order": {"agree": 2, "disagree": 0, "too_close_to_tell": 1}, "mean_difference": -0.0933, "mean_absolute_difference_as_percent_of_the_mean_size": 6.3, "mean_absolute_difference_in_changes_between_members_as_percent_of_their_mean_size": 75.0}, "CCSD(T) on a cluster against r²SCAN+rVV10": {"on_each_member's_sign": {"agree": 3, "disagree": 0}, "on_each_pair's_order": {"agree": 1, "disagree": 0, "too_close_to_tell": 2}, "mean_difference": 0.153, "mean_absolute_difference_as_percent_of_the_mean_size": 17.1, "mean_absolute_difference_in_changes_between_members_as_percent_of_their_mean_size": 425.0}, "RPBE against r²SCAN+rVV10": {"on_each_member's_sign": {"agree": 3, "disagree": 0}, "on_each_pair's_order": {"agree": 2, "disagree": 0, "too_close_to_tell": 1}, "mean_difference": 0.523, "mean_absolute_difference_as_percent_of_the_mean_size": 35.3, "mean_absolute_difference_in_changes_between_members_as_percent_of_their_mean_size": 375.0}, "ωB97M-V on a cluster against r²SCAN+rVV10": {"on_each_member's_sign": {"agree": 3, "disagree": 0}, "on_each_pair's_order": {"agree": 1, "disagree": 1, "too_close_to_tell": 1}, "mean_difference": 0.07, "mean_absolute_difference_as_percent_of_the_mean_size": 11.0, "mean_absolute_difference_in_changes_between_members_as_percent_of_their_mean_size": 341.7}}}, {"quantity": "the saddle's energy from the gas, in eV", "methods_and_checks": ["Plane-wave PAW DFT on slabs in VASP 6.6.1, with no zero-point terms. A learned potential proposed the structures, r²SCAN+rVV10 converged them, and any other method is a single point on those. Where 17 saddles from the same search were set against experiments, mostly for small molecules on silicon and metals, r²SCAN+rVV10's energy from the gas was off by 0.38 eV on average (70% of their mean size), and too low in 16. Against seven measured activation energies of eliminations from silanes, halodisilanes and germanes in the gas, r²SCAN+rVV10 with zero-point terms was off by 0.18 eV on average (8%), and missed our mark on the changes between like reactions (0.28 eV off, or about 100% of their mean size). On those molecules ωB97M-V (7%) and CCSD(T) (5%) met our marks. The highest step of one atom's removal didn't predict the measured activation energies of eight whole etches of Si and SiO₂, and missed our mark. Three of those, all by halogens or their atoms, had a stage for which no path to a stable product was found, and the other five were off by 0.8 eV on average (about 80%). These checks, and any counts of repeated searches, are from calculations in our DFT code, another code. The quickest 26 of 28 steps that were searched afresh in both codes had the same sort of outcome, though in one a search found only a part of the path. Their r²SCAN+rVV10 barriers and other energies differed by a mean 0.018 eV (under 2%), and by at most 0.05 eV but for two reaction energies (0.13 and 0.28 eV), whose searches probably found different products. The other 2 weren't compared. RPBE has no dispersion term, so can put a state that dispersion binds, as it does a large adsorbed molecule, far too high. The methods' agreement is therefore also counted without it. A value “on a cluster” is a hybrid's on the slab, corrected to the named method on a cluster that is cut from it, and so isn't independent of that hybrid's."], "members": [{"member": "amorphous SiO₂ with 4.1 OH per nm²; site 1; (*O)SiCl₃; bond to *O (a back bond)", "note": "Its own record lists a doubt. In its adsorbed complex a proton is shared or has passed to a base.", "r²SCAN+rVV10": 0.1, "CCSD(T) on a cluster": 0.44, "HSE06-D3(BJ)": 0.22, "rev-vdW-DF2": 0.13, "RPBE": 1.31, "ωB97M-V on a cluster": 0.28}, {"member": "α-cristobalite SiO₂(101) with 4.9 Cl per nm²; site 1; (*O)SiCl₃; bond to *O (a back bond)", "r²SCAN+rVV10": 0.85, "CCSD(T) on a cluster": 1.26, "HSE06-D3(BJ)": 1.01, "rev-vdW-DF2": 0.87, "RPBE": 2.26, "ωB97M-V on a cluster": 1.05}, {"member": "α-cristobalite SiO₂(101) with 4.9 single silanols per nm²; site 1; (*O)SiCl₃; bond to *O (a back bond)", "note": "Only a part of the step has a saddle. In its adsorbed complex a proton is shared or has passed to a base. Its path starts after some of the surface's atoms have changed their bonds, whose barrier wasn't calculated."}, {"member": "β-Si₃N₄(0001) with 6.0 Cl and 6.0 NH per nm²; site 1; (*N)SiCl₃; bond to *N (a back bond)", "note": "Its own record lists a doubt. Its layer is crowded, and the value includes that strain or its relief.", "r²SCAN+rVV10": 0.77, "CCSD(T) on a cluster": 1.25, "HSE06-D3(BJ)": 0.94, "rev-vdW-DF2": 0.77, "RPBE": 2.07, "ωB97M-V on a cluster": 1.13}], "agreement": {"margin": 0.03, "all methods but CCSD(T) on a cluster and RPBE and ωB97M-V on a cluster": {"on_each_member's_sign": {"agree": 3, "disagree": 0}, "on_each_pair's_order": {"agree": 3, "disagree": 0}}, "all methods": {"on_each_member's_sign": {"agree": 3, "disagree": 0}, "on_each_pair's_order": {"agree": 2, "disagree": 1}}, "HSE06-D3(BJ) against r²SCAN+rVV10": {"on_each_member's_sign": {"agree": 3, "disagree": 0}, "on_each_pair's_order": {"agree": 3, "disagree": 0}, "mean_difference": 0.15, "mean_absolute_difference_as_percent_of_the_mean_size": 26.2, "mean_absolute_difference_in_changes_between_members_as_percent_of_their_mean_size": 6.7}, "rev-vdW-DF2 against r²SCAN+rVV10": {"on_each_member's_sign": {"agree": 3, "disagree": 0}, "on_each_pair's_order": {"agree": 3, "disagree": 0}, "mean_difference": 0.0167, "mean_absolute_difference_as_percent_of_the_mean_size": 2.9, "mean_absolute_difference_in_changes_between_members_as_percent_of_their_mean_size": 4.0}, "CCSD(T) on a cluster against r²SCAN+rVV10": {"on_each_member's_sign": {"agree": 3, "disagree": 0}, "on_each_pair's_order": {"agree": 2, "disagree": 0, "too_close_to_tell": 1}, "mean_difference": 0.41, "mean_absolute_difference_as_percent_of_the_mean_size": 71.5, "mean_absolute_difference_in_changes_between_members_as_percent_of_their_mean_size": 18.7}, "RPBE against r²SCAN+rVV10": {"on_each_member's_sign": {"agree": 3, "disagree": 0}, "on_each_pair's_order": {"agree": 3, "disagree": 0}, "mean_difference": 1.31, "mean_absolute_difference_as_percent_of_the_mean_size": 227.9, "mean_absolute_difference_in_changes_between_members_as_percent_of_their_mean_size": 26.7}, "ωB97M-V on a cluster against r²SCAN+rVV10": {"on_each_member's_sign": {"agree": 3, "disagree": 0}, "on_each_pair's_order": {"agree": 2, "disagree": 1}, "mean_difference": 0.247, "mean_absolute_difference_as_percent_of_the_mean_size": 43.0, "mean_absolute_difference_in_changes_between_members_as_percent_of_their_mean_size": 24.0}}}, {"quantity": "the adsorption energy, in eV", "methods_and_checks": ["Plane-wave PAW DFT on slabs in VASP 6.6.1, with no zero-point terms. A learned potential proposed the structures, r²SCAN+rVV10 converged them, and any other method is a single point on those. Where 17 saddles from the same search were set against experiments, mostly for small molecules on silicon and metals, r²SCAN+rVV10's energy from the gas was off by 0.38 eV on average (70% of their mean size), and too low in 16. Against seven measured activation energies of eliminations from silanes, halodisilanes and germanes in the gas, r²SCAN+rVV10 with zero-point terms was off by 0.18 eV on average (8%), and missed our mark on the changes between like reactions (0.28 eV off, or about 100% of their mean size). On those molecules ωB97M-V (7%) and CCSD(T) (5%) met our marks. The highest step of one atom's removal didn't predict the measured activation energies of eight whole etches of Si and SiO₂, and missed our mark. Three of those, all by halogens or their atoms, had a stage for which no path to a stable product was found, and the other five were off by 0.8 eV on average (about 80%). These checks, and any counts of repeated searches, are from calculations in our DFT code, another code. The quickest 26 of 28 steps that were searched afresh in both codes had the same sort of outcome, though in one a search found only a part of the path. Their r²SCAN+rVV10 barriers and other energies differed by a mean 0.018 eV (under 2%), and by at most 0.05 eV but for two reaction energies (0.13 and 0.28 eV), whose searches probably found different products. The other 2 weren't compared. RPBE has no dispersion term, so can put a state that dispersion binds, as it does a large adsorbed molecule, far too high. The methods' agreement is therefore also counted without it. A value “on a cluster” is a hybrid's on the slab, corrected to the named method on a cluster that is cut from it, and so isn't independent of that hybrid's."], "members": [{"member": "amorphous SiO₂ with 4.1 OH per nm²; site 1; (*O)SiCl₃; bond to *O (a back bond)", "note": "Its own record lists a doubt. In its adsorbed complex a proton is shared or has passed to a base.", "r²SCAN+rVV10": -1.19, "CCSD(T) on a cluster": -0.85, "HSE06-D3(BJ)": -1.09, "rev-vdW-DF2": -1.1, "RPBE": -0.38, "ωB97M-V on a cluster": -0.95}, {"member": "α-cristobalite SiO₂(101) with 4.9 Cl per nm²; site 1; (*O)SiCl₃; bond to *O (a back bond)", "r²SCAN+rVV10": -0.71, "CCSD(T) on a cluster": -0.55, "HSE06-D3(BJ)": -0.62, "rev-vdW-DF2": -0.63, "RPBE": 0.19, "ωB97M-V on a cluster": -0.58}, {"member": "α-cristobalite SiO₂(101) with 4.9 single silanols per nm²; site 1; (*O)SiCl₃; bond to *O (a back bond)", "note": "Its own record lists a doubt. Its path starts with one bond already parted, for which no saddle was located. In its adsorbed complex a proton is shared or has passed to a base. Its path starts after some of the surface's atoms have changed their bonds, whose barrier wasn't calculated.", "r²SCAN+rVV10": -1.42, "HSE06-D3(BJ)": -1.32, "rev-vdW-DF2": -1.3, "RPBE": -0.31, "ωB97M-V on a cluster": -1.17}, {"member": "β-Si₃N₄(0001) with 6.0 Cl and 6.0 NH per nm²; site 1; (*N)SiCl₃; bond to *N (a back bond)", "note": "Its own record lists a doubt. Its layer is crowded, and the value includes that strain or its relief.", "r²SCAN+rVV10": -0.68, "CCSD(T) on a cluster": -0.56, "HSE06-D3(BJ)": -0.63, "rev-vdW-DF2": -0.61, "RPBE": 0.03, "ωB97M-V on a cluster": -0.59}], "agreement": {"margin": 0.03, "all methods but CCSD(T) on a cluster and RPBE and ωB97M-V on a cluster": {"on_each_member's_sign": {"agree": 4, "disagree": 0}, "on_each_pair's_order": {"agree": 5, "disagree": 0, "too_close_to_tell": 1}}, "all methods": {"on_each_member's_sign": {"agree": 2, "disagree": 1, "too_close_to_tell": 1}, "on_each_pair's_order": {"agree": 4, "disagree": 1, "too_close_to_tell": 1}}, "HSE06-D3(BJ) against r²SCAN+rVV10": {"on_each_member's_sign": {"agree": 4, "disagree": 0}, "on_each_pair's_order": {"agree": 5, "disagree": 0, "too_close_to_tell": 1}, "mean_difference": 0.085, "mean_absolute_difference_as_percent_of_the_mean_size": 8.5, "mean_absolute_difference_in_changes_between_members_as_percent_of_their_mean_size": 5.9}, "rev-vdW-DF2 against r²SCAN+rVV10": {"on_each_member's_sign": {"agree": 4, "disagree": 0}, "on_each_pair's_order": {"agree": 5, "disagree": 0, "too_close_to_tell": 1}, "mean_difference": 0.09, "mean_absolute_difference_as_percent_of_the_mean_size": 9.0, "mean_absolute_difference_in_changes_between_members_as_percent_of_their_mean_size": 5.9}, "RPBE against r²SCAN+rVV10": {"on_each_member's_sign": {"agree": 2, "disagree": 1, "too_close_to_tell": 1}, "on_each_pair's_order": {"agree": 4, "disagree": 1, "too_close_to_tell": 1}, "mean_difference": 0.882, "mean_absolute_difference_as_percent_of_the_mean_size": 88.2, "mean_absolute_difference_in_changes_between_members_as_percent_of_their_mean_size": 47.8}, "ωB97M-V on a cluster against r²SCAN+rVV10": {"on_each_member's_sign": {"agree": 4, "disagree": 0}, "on_each_pair's_order": {"agree": 5, "disagree": 0, "too_close_to_tell": 1}, "mean_difference": 0.178, "mean_absolute_difference_as_percent_of_the_mean_size": 17.8, "mean_absolute_difference_in_changes_between_members_as_percent_of_their_mean_size": 21.9}, "CCSD(T) on a cluster against r²SCAN+rVV10": {"on_each_member's_sign": {"agree": 3, "disagree": 0}, "on_each_pair's_order": {"agree": 2, "disagree": 0, "too_close_to_tell": 1}, "mean_difference": 0.207, "mean_absolute_difference_as_percent_of_the_mean_size": 24.0, "mean_absolute_difference_in_changes_between_members_as_percent_of_their_mean_size": 43.1}}}, {"quantity": "the reaction energy, in eV", "methods_and_checks": ["Plane-wave PAW DFT on slabs in VASP 6.6.1, with no zero-point terms. A learned potential proposed the structures, r²SCAN+rVV10 converged them, and any other method is a single point on those. Where 17 saddles from the same search were set against experiments, mostly for small molecules on silicon and metals, r²SCAN+rVV10's energy from the gas was off by 0.38 eV on average (70% of their mean size), and too low in 16. Against seven measured activation energies of eliminations from silanes, halodisilanes and germanes in the gas, r²SCAN+rVV10 with zero-point terms was off by 0.18 eV on average (8%), and missed our mark on the changes between like reactions (0.28 eV off, or about 100% of their mean size). On those molecules ωB97M-V (7%) and CCSD(T) (5%) met our marks. The highest step of one atom's removal didn't predict the measured activation energies of eight whole etches of Si and SiO₂, and missed our mark. Three of those, all by halogens or their atoms, had a stage for which no path to a stable product was found, and the other five were off by 0.8 eV on average (about 80%). These checks, and any counts of repeated searches, are from calculations in our DFT code, another code. The quickest 26 of 28 steps that were searched afresh in both codes had the same sort of outcome, though in one a search found only a part of the path. Their r²SCAN+rVV10 barriers and other energies differed by a mean 0.018 eV (under 2%), and by at most 0.05 eV but for two reaction energies (0.13 and 0.28 eV), whose searches probably found different products. The other 2 weren't compared. RPBE has no dispersion term, so can put a state that dispersion binds, as it does a large adsorbed molecule, far too high. The methods' agreement is therefore also counted without it. A value “on a cluster” is a hybrid's on the slab, corrected to the named method on a cluster that is cut from it, and so isn't independent of that hybrid's."], "members": [{"member": "amorphous SiO₂ with 4.1 OH per nm²; site 1; (*O)SiCl₃; bond to *O (a back bond)", "note": "Its own record lists a doubt. In its adsorbed complex a proton is shared or has passed to a base.", "r²SCAN+rVV10": 0.25, "CCSD(T) on a cluster": 0.4, "HSE06-D3(BJ)": 0.29, "rev-vdW-DF2": 0.2, "RPBE": -0.12, "ωB97M-V on a cluster": 0.35}, {"member": "α-cristobalite SiO₂(101) with 4.9 Cl per nm²; site 1; (*O)SiCl₃; bond to *O (a back bond)", "r²SCAN+rVV10": 0.4, "CCSD(T) on a cluster": 0.55, "HSE06-D3(BJ)": 0.44, "rev-vdW-DF2": 0.35, "RPBE": -0.55, "ωB97M-V on a cluster": 0.49}, {"member": "α-cristobalite SiO₂(101) with 4.9 single silanols per nm²; site 1; (*O)SiCl₃; bond to *O (a back bond)", "note": "Its own record lists a doubt. In its adsorbed complex a proton is shared or has passed to a base. Its path starts after some of the surface's atoms have changed their bonds, whose barrier wasn't calculated. It's to the lowest product found. The path's own is +0.54 eV in r²SCAN+rVV10.", "r²SCAN+rVV10": 0.45, "HSE06-D3(BJ)": 0.52, "rev-vdW-DF2": 0.4, "RPBE": -0.27}, {"member": "β-Si₃N₄(0001) with 6.0 Cl and 6.0 NH per nm²; site 1; (*N)SiCl₃; bond to *N (a back bond)", "note": "Its own record lists a doubt. Its layer is crowded, and the value includes that strain or its relief.", "r²SCAN+rVV10": -1.07, "CCSD(T) on a cluster": -0.87, "HSE06-D3(BJ)": -0.91, "rev-vdW-DF2": -0.97, "RPBE": -1.97, "ωB97M-V on a cluster": -0.9}], "agreement": {"margin": 0.03, "all methods but CCSD(T) on a cluster and RPBE and ωB97M-V on a cluster": {"on_each_member's_sign": {"agree": 4, "disagree": 0}, "on_each_pair's_order": {"agree": 6, "disagree": 0}}, "all methods": {"on_each_member's_sign": {"agree": 1, "disagree": 3}, "on_each_pair's_order": {"agree": 4, "disagree": 2}}, "HSE06-D3(BJ) against r²SCAN+rVV10": {"on_each_member's_sign": {"agree": 4, "disagree": 0}, "on_each_pair's_order": {"agree": 6, "disagree": 0}, "mean_difference": 0.0775, "mean_absolute_difference_as_percent_of_the_mean_size": 14.3, "mean_absolute_difference_in_changes_between_members_as_percent_of_their_mean_size": 8.3}, "rev-vdW-DF2 against r²SCAN+rVV10": {"on_each_member's_sign": {"agree": 4, "disagree": 0}, "on_each_pair's_order": {"agree": 6, "disagree": 0}, "mean_difference": -0.0125, "mean_absolute_difference_as_percent_of_the_mean_size": 11.5, "mean_absolute_difference_in_changes_between_members_as_percent_of_their_mean_size": 9.6}, "RPBE against r²SCAN+rVV10": {"on_each_member's_sign": {"agree": 1, "disagree": 3}, "on_each_pair's_order": {"agree": 4, "disagree": 2}, "mean_difference": -0.735, "mean_absolute_difference_as_percent_of_the_mean_size": 135.5, "mean_absolute_difference_in_changes_between_members_as_percent_of_their_mean_size": 40.8}, "CCSD(T) on a cluster against r²SCAN+rVV10": {"on_each_member's_sign": {"agree": 3, "disagree": 0}, "on_each_pair's_order": {"agree": 3, "disagree": 0}, "mean_difference": 0.167, "mean_absolute_difference_as_percent_of_the_mean_size": 29.1, "mean_absolute_difference_in_changes_between_members_as_percent_of_their_mean_size": 3.4}, "ωB97M-V on a cluster against r²SCAN+rVV10": {"on_each_member's_sign": {"agree": 3, "disagree": 0}, "on_each_pair's_order": {"agree": 3, "disagree": 0}, "mean_difference": 0.12, "mean_absolute_difference_as_percent_of_the_mean_size": 20.9, "mean_absolute_difference_in_changes_between_members_as_percent_of_their_mean_size": 5.4}}}]}